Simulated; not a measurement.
{"formula": "Mg2CdTeSe2", "space_group": "Cmc2_1", "property": "band gap", "method": {"name": "HSE06, without phonons or spin–orbit coupling, but for the values that name the coupling", "program": "dft", "known_error": "In our tests on 150 semiconductors to which it gave 1 to 4 eV, HSE06 missed the measured gap by 0.3 eV on average, and was up to about 1 eV too narrow in ionic ones."}, "notes": ["The change that spin–orbit coupling makes to the gap is from HSE06 made self-consistent with it.", "In our tests on 16 gaps under 4 eV, HSE06 with the coupling was 0.2 eV narrower than measured on average, and it can be 1 eV narrower in an ionic crystal."], "values": {"band_gap_eV": 2.82, "gap_type": "direct", "valence_top_at": "Γ", "conduction_bottom_at": "Γ", "least_direct_gap_eV": 2.82, "band_gap_with_spin_orbit_eV": 2.63, "least_direct_gap_with_spin_orbit_eV": 2.63}, "structure": {"cell": {"a": 13.077, "b": 7.498, "c": 7.064}, "sites": [["Mg", "8b", 0.1778, 0.156, 0], ["Cd", "4a", 0, 0.3163, 0.4743], ["Te", "4a", 0, 0.3206, 0.8734], ["Se", "8b", 0.1733, 0.1613, 0.3641]], "relaxed_in": "r²SCAN+rVV10", "starting_structure": "a calculated one from the Alexandria database"}, "ground_state": {"method": "r²SCAN+rVV10", "program": "dft", "energy_above_hull_meV_per_atom": 57, "band_gap_eV": 2.45, "band_gap_with_spin_orbit_eV": 2.29, "magnetic_order": "none"}, "run_times": {"this_property": ["HSE06 single point, 2 runs (12 atoms): 11 s (3×3×3 k-mesh) and 14 s (36 k-points) on 16 vCPUs (AMD EPYC).", "HSE06+SOC single point (12 atoms, 3×3×3 k-mesh): 85 s on 16 vCPUs (AMD EPYC).", "Together these used 29 vCPU-minutes."]}}